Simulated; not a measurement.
{"title": "Selective deposition: binding and first reactions of SiH₂I₂ [diiodosilane] on bare W(110)", "notation": "A star marks what is bound to the surface.", "series": [{"series": "Selective deposition: SiH₂I₂ [diiodosilane] on each surface", "what_changes": "the surface"}, {"series": "Selective deposition: each precursor on bare W(110)", "what_changes": "the precursor"}], "method": {"slab": "The slab was cut from the bulk crystal, with 4 atomic layers. The lowest 2 are held at the bulk's places. For this record DFT relaxed all but the 32 held atoms of the slab's 64 (W₆₄), in a periodic cell of 10.95 by 10.95 Å at 109° (1.13 nm²) that is 25 Å high.", "dft": "Plane-wave PAW DFT, with a cutoff of 510 eV (around which the plane waves fade out), a 3×3 mesh of k-points centred on Γ, Gaussian smearing of 0.2 eV and a dipole correction. Each gas is one molecule in a box, at the same cutoff. Structures were converged on r²SCAN+rVV10's own forces, to 0.03 eV/Å unless a doubt says otherwise, by our optimiser, in which a learned potential only chooses the next point. Each energy is then a single point with a search for lower electronic states, magnetic ones included. The values in optB88-vdW, rev-vdW-DF2 and RPBE are such single points on r²SCAN+rVV10's structures, and not those methods' own minima or saddles. RPBE has no dispersion term, so can put a state that dispersion binds, as it does a large adsorbed molecule, far too high.", "search_for_poses": "Poses of the whole molecule were proposed by the learned potential PET-MAD-S 1.6.0 and another learned potential, from 208 starts and by brief heating. DFT relaxed 9 of the lowest. The bound state is the lowest that stayed whole, of those and of the reactions' own starts, and a lower one may exist.", "search_for_reactions": "The sorts of reaction were chosen by rule, from the molecule's groups and the face's sites. Each was searched with the potential PET-MAD (PET-MAD-S 1.6, learned from r²SCAN without spin), with D3(BJ) added, from many docked starts at a few sites of each kind and from the lowest poses, by climbing from half-made bonds and by driving them. DFT followed the likeliest paths of the likeliest sorts, going by their tops and by how firmly their products are held. A product is its own path's, and a lower one may lie at another site. No barrier was searched for between the gas, the bound state and a path's own start. A lower path, or another reaction altogether, may exist.", "states": "All of these are r²SCAN+rVV10's, unless a key names another method. An atom's number is its place in the cell, and a bonded neighbour is any atom within about 1.3 times the sum of the covalent radii, which at a saddle can be a mere contact. Energies count from the surface before the step, with any arriving gas far away. An imaginary wavenumber is from DFT's curvature along a direction that the optimiser's model gave, so its size is a lower limit. Where a molecule has no bound empty level, its LUMO is a state of its box. A d band's centre is taken from 10 eV below the Fermi level to 5 eV above. The dipole is the whole cell's, and is positive where its positive end is on top. Positions are those of the molecule and the atoms that hold it, with the vacuum along +z."}, "known_errors": ["This method's transition states missed our check against measurements: r²SCAN+rVV10 put 18 of 19, mostly of small molecules on silicon and metals, lower against the gas than experiments do, and was off by 0.38 eV on average (76% of their mean size, or 3.7 decades in a rate at 250 °C), and rev-vdW-DF2 by 0.30 eV (59%). A second check judged r²SCAN+rVV10's mean errors by pass marks that we fixed beforehand. Its measurements are mostly of small molecules, and its desorptions mostly of weakly bound ones, near 200 K. The 55 free-energy barriers to desorption from metals were 22% off, mostly too high, which passes, but is no better than guessing one value for all (rev-vdW-DF2 was 30% off, mostly too low, and misses). Without Au and Ag r²SCAN+rVV10's error is 32%, which would miss. The 31 on bare oxides and graphite were 18% off, which passes (rev-vdW-DF2 was 29% off, and misses). The 20 prefactors of desorption were 1.5 decades off, mostly too high, which only just passes, but is no better than guessing one value for all. The 16 free-energy barriers to a first reaction on metals were 26% off, mostly too low, which misses (rev-vdW-DF2 was 26% off, mostly too low, and misses). The 14 free-energy barriers to a layer's decomposition on metals were 51% off, mostly too high, which misses, and is no better than guessing one value for all (rev-vdW-DF2 was 50% off, and misses). The worst was four times too high, in a perfect layer that left its fragments no free site, and 3 more layers gave no value. The 10 chances that a precursor reacts at a collision were 4.2 decades off, too high in 8, which misses, and is no better than guessing one value for all (rev-vdW-DF2 was 4.0 decades off, too high in 8, and misses). About half of those references are our estimates from the dose that saturates a face, whereas the calculation is for its best site. The 12 chances that H₂ or CH₄ reacts at a collision with a metal were 1.6 decades off, too high in 12, which passes (rev-vdW-DF2 was 1.0 decades off, too high in 10, and passes). The 43 full layers' densities were 27% off, which misses. On metals the outcome was right for 42 of 43 molecules that react on heating, and 18 of 27 that leave whole, which misses. Another 5 of its slowest cases hadn't ended. No rate was checked for a precursor of Mo, Ru or Hf, on a native oxide, or for any precursor on a layer.", "In r²SCAN+rVV10, 39 bound states moved by 0.02 eV on average (1% of the binding), and by 0.2 eV at most. The tops of 34 fastest reactions moved by 0.11 eV (11% of the barrier): four were lower by 0.1 to 0.5 eV, and three were higher, the worst by 0.8 and 1.2 eV. Once a slower reaction's top fell by 0.5 eV, which made it the fastest. Both searches share their potentials and their rules for sites, so they can miss the same path.", "Outside the rates, energies are electronic ones, extrapolated to no smearing, with no zero-point, thermal or entropy terms and no spin–orbit coupling. They hold for this slab and coverage, and the slab's size wasn't varied for this case.", "The face is one ideal slab, without steps, defects or impurities other than any that its description names, and it carries one such molecule in each cell.", "These are calculated steps on ideal slabs, and no forecast of whether or where a film grows, even where the methods agree. A rule that we built on such steps called 22 of 50 published cases of selective deposition rightly (44%), where always saying “no selectivity” gets 25."], "doubts": ["Some of these results are doubtful; see the notes after them."], "binding": {"value": {"quantity": "adsorption energy, which is negative where it binds. With its sign turned it's the barrier to desorption, if none lies in the way of adsorption", "eV": {"r²SCAN+rVV10": -3.79, "optB88-vdW": -3.11, "rev-vdW-DF2": -3.33, "RPBE": -2.08}, "agreement": "The slab's 3 methods with dispersion agree on the sign, and span 0.68 eV, or 18% of r²SCAN+rVV10's value. RPBE, without dispersion, has the same sign as r²SCAN+rVV10."}, "relaxed_poses_above_the_lowest_in_r²SCAN+rVV10_eV": "0.00 (it reacted), 0.29 (it reacted), 0.48 (it reacted), 0.49 (it reacted), 0.82 (it reacted), 1.04 (it reacted), 1.26 (it reacted), 1.51 (it reacted), 2.91. These are the relaxations' own energies, before any search for a lower magnetic state.", "held_by": "4 bonds between its Si and the face's W, 2 bonds between its H and the face's W and 2 bonds between its I and the face's W", "shortest_distances_Å": {"its Si to the face's W": 2.47, "its H to the face's W": 1.85, "its I to the face's W": 2.98}, "its_most_stretched_bond": "Si–H, by 15%", "states": {"the surface alone": {"bonded_neighbours_Å": {"W52": "10 W at 2.68 to 3.16", "W53": "10 W at 2.68 to 3.16"}, "bader_charges_e": {"W52": -0.06, "W53": -0.06}, "work_function_eV": 4.99, "d_band_centres_from_the_fermi_level_eV": {"W52": -0.2, "W53": -0.2}, "dipole_e_Å": 0.06}, "the free molecule": {"bonded_neighbours_Å": {"Si65": "H66 1.48, H67 1.48, I69 2.44, I68 2.44", "I68": "Si65 2.44"}, "bader_charges_e": {"Si65": 2.51, "I68": -0.59}, "homo_lumo_gap_eV": {"r²SCAN+rVV10": 4.9}}, "the bound molecule": {"bonded_neighbours_Å": {"W52": "H67 1.85, Si65 2.47, 10 W at 2.68 to 3.27", "W53": "H66 1.85, Si65 2.47, 10 W at 2.68 to 3.27", "Si65": "H67 1.69, H66 1.69, W53 2.47, W52 2.47, W49 2.87, W56 2.87, I69 2.62, I68 2.62", "I68": "Si65 2.62, W49 2.98"}, "bader_charges_e": {"W52": 0.14, "W53": 0.14, "Si65": 1.13, "I68": -0.42, "sum over the atoms from the gas": -0.83}, "work_function_eV": 4.61, "dipole_e_Å": 0.3}}, "vibrations": {"method": "r²SCAN+rVV10, harmonic, with imaginary wavenumbers written as negative", "moving_atoms": "H2I2Si", "zero_point_energy_less_the_reactants_eV": -0.04, "wavenumbers_per_cm": [1522, 1521, 1074, 1041, 554, 539, 356, 270, 245, 116, 84, 45, 45, 40, 39]}, "positions_Å": "W49 3.62 5.18 12.73; W52 4.53 2.54 12.64; W53 6.42 5.21 12.64; W56 7.33 2.56 12.73; Si65 5.48 3.87 14.49; H66 6.45 5.25 14.49; H67 4.50 2.49 14.49; I68 3.58 5.21 15.70; I69 7.37 2.53 15.70"}, "reactions": [{"sort": "scission of its Si–I bond", "equation": "SiH₂I₂ → SiHI* + H* + I*, in which further bonds part too", "reacting_bonds": {"where_the_path's_search_began": "with only the ligand brought to a W atom bonded to ten W", "bonds_to_break": ["Si65–I69"], "pairs_that_the_search_drew_together": ["I69–W60"]}, "outcome": "No barrier was found along this path. DFT followed it downhill to the reacted state. It starts 0.40 eV below the reactants apart, with the gas's nearest atom 3.6 Å from one of the surface's.", "doubts": ["Some of these results are doubtful; see the notes after them."], "values": [{"quantity": "reaction energy with all the products on the surface, from the reactants apart", "eV": {"r²SCAN+rVV10": -5.45, "optB88-vdW": -4.55, "rev-vdW-DF2": -4.8, "RPBE": -3.66}, "agreement": "The slab's 3 methods with dispersion agree on the sign, and span 0.90 eV, or 17% of r²SCAN+rVV10's value. RPBE, without dispersion, has the same sign as r²SCAN+rVV10."}], "states": [{"state": "the path's start", "is": "no minimum, but the point from which DFT's free relaxation began, as the potential's search placed it", "energy_eV": -0.4, "lengths_Å": {"Si65–I69": 2.44, "I69–W60": 4.62}}, {"state": "the path's end", "is": "a minimum", "energy_eV": -5.45, "lengths_Å": {"Si65–I69": 4.95, "I69–W60": 2.84}, "bonded_neighbours_Å": {"W60": "10 W at 2.68 to 3.19, I69 2.84", "Si65": "H67 1.73, W62 2.45, W57 2.46, W61 2.72, W58 3.00, I68 2.45", "I69": "W64 2.84, W59 2.84, W60 2.84"}, "bader_charges_e": {"W60": 0.1, "Si65": 0.54, "I69": -0.39, "sum over the atoms from the gas": -1.44}, "work_function_eV": 4.73, "dipole_e_Å": 0.22, "other_bonds_since_the_reactants": "W49–H66, W50–H66, W57–Si65, W57–H67, W58–Si65, W59–I69, W61–Si65, W61–H66 and 2 more formed, and Si65–H66 parted"}], "positions_Å": {"the path's end": "W49 3.65 5.16 12.65; W50 2.74 7.75 12.66; W57 -1.84 5.13 12.68; W58 -2.72 7.77 12.69; W59 0.01 -0.04 12.66; W60 -0.96 2.59 12.66; W61 0.90 5.19 12.72; W62 0.00 7.81 12.66; W64 1.85 2.61 12.66; Si65 -0.77 6.39 14.50; H66 2.41 6.05 13.77; H67 -2.12 5.30 14.47; I68 -0.76 6.42 16.95; I69 0.46 1.61 14.93"}, "notes_on_the_results": {"doubts": ["By the path's end, W49–H66, W50–H66, W57–Si65, W58–Si65, W61–Si65, W61–H66 and W62–Si65 formed, and Si65–H66 parted too. The energies include that."]}}], "other_sorts_that_were_searched": [{"sort": "scission of its Si–H bond", "equation": "SiH₂I₂ → SiHI₂* + H*", "outcome": "It reacted in another way first. Nor did the potential find a product that holds together."}], "rates": {"about": "Rates are by transition-state theory, from each named method's energies on r²SCAN+rVV10's structures, with a value for each temperature. The spread is the range of the methods' logarithms. rev-vdW-DF2 and optB88-vdW are close kin, so their agreement shows little. Gases are ideal, with their translation, rigid rotation, symmetry number and spin. Calculated vibrations are r²SCAN+rVV10's harmonic ones, of the whole molecule and of the surface's light atoms that it engages. A small imaginary one counts as real, and any under 50 cm⁻¹ is raised to that. Every site is taken to cover 0.2 nm², to match the calculated one, to ignore its neighbours and to trap each molecule that strikes it while it's empty. Desorption follows from that by detailed balance. “At once” marks a constant over kT/h, about 10¹³ s⁻¹, where this theory fails and no spread is given. A reaction's rate is how fast an unreacted site is converted for good, if that were its only reaction. A product can fall back until its by-product leaves, or until a further step uses it up, which is assumed to take a second. Only the time that a site spends unreacted is counted, so a rate can exceed that step's. A reaction with no barrier, whose product lies below the bound molecule, is taken straight from the gas, with no wait as that molecule, so its rate is an upper limit. The rate includes the wait for a molecule, so it can't exceed the collisions, and methods that all reach that limit may still differ on the barrier. Tunnelling, other conformers and a weakly bound molecule's free gliding are left out, so the spread isn't the whole error. These are single steps on an ideal face, and not rates of growth.", "celsius": [150, 250, 350, 450], "gas_pressure_Pa": 10, "log10_collisions_with_a_site_per_second": [4.2, 4.1, 4.1, 4.1], "the_whole_molecule": {"vibrations": "calculated", "entropy_of_adsorption_J_per_mol_K_at_250_C_and_1_bar": -185, "desorption": {"log10_prefactor_per_second_at_250_C": 17.6, "arrhenius_activation_energy_eV_at_250_C": {"r²SCAN+rVV10": 3.74, "rev-vdW-DF2": 3.29, "optB88-vdW": 3.07}, "log10_rate_constant_per_second": {"r²SCAN+rVV10": [-27.1, -18.5, -12.7, -8.6], "rev-vdW-DF2": [-21.7, -14.1, -9.1, -5.4], "optB88-vdW": [-19.0, -12.0, -7.3, -3.9], "spread": [8.1, 6.5, 5.4, 4.7]}}, "log10_share_of_sites_taken_if_it_did_not_react": {"r²SCAN+rVV10": [0.0, 0.0, 0.0, 0.0], "rev-vdW-DF2": [0.0, 0.0, 0.0, 0.0], "optB88-vdW": [0.0, 0.0, 0.0, 0.0], "spread": [0.0, 0.0, 0.0, 0.0]}}, "reactions": [{"equation": "SiH₂I₂ → SiHI* + H* + I*, in which further bonds part too", "note": "No barrier was found on the path to its product, so its rate is an upper limit.", "vibrations": "calculated", "log10_chance_that_a_colliding_molecule_reacts_before_it_leaves": {"r²SCAN+rVV10": [0.0, 0.0, 0.0, 0.0], "rev-vdW-DF2": [0.0, 0.0, 0.0, 0.0], "optB88-vdW": [0.0, 0.0, 0.0, 0.0], "spread": [0.0, 0.0, 0.0, 0.0]}, "log10_rate_per_site_per_second": {"r²SCAN+rVV10": [4.2, 4.1, 4.1, 4.1], "rev-vdW-DF2": [4.2, 4.1, 4.1, 4.1], "optB88-vdW": [4.2, 4.1, 4.1, 4.1], "spread": [0.0, 0.0, 0.0, 0.0]}}]}, "notes_on_the_results": {"doubts": ["The search for poses also met a reacted state (SiH₂I₂ → SiH* + H* + I* + I*) at about -6.7 eV in r²SCAN+rVV10, below the bound molecule and every product on the surface that is given. No path to it is given, so the molecule may be held more firmly than these values and rates suggest."]}, "run_times": ["placing of the adsorbate's starts, by geometry alone: 3 s on 4 vCPUs (AMD EPYC).", "relaxations with a learned potential, and not DFT, 2 runs (69 atoms): 3 to 45 s each on one shared H100.", "anneals by molecular dynamics, and relaxations with a learned potential, and not DFT, 2 runs (69 atoms): 42 to 53 s each on one shared H100.", "search for poses with the learned potential PET-MAD-S 1.6.0 and D3 (69 atoms): 723 s on 16 vCPUs (AMD EPYC).", "r²SCAN+rVV10 relaxation, with the learned potential PET-MAD choosing the steps, 10 runs (64 to 69 atoms): 85 to 3,547 s each on 16 vCPUs (AMD EPYC, Intel Xeon).", "r²SCAN+rVV10 single point, with a search for lower electronic states, 4 runs (64 to 69 atoms): 490 to 1,295 s each on 16 vCPUs (AMD EPYC, Intel Xeon).", "r²SCAN+rVV10 relaxation of a molecule in the DFT code, with the learned potential PET-MAD choosing the steps (5 atoms): 16 s on 8 vCPUs (AMD EPYC).", "r²SCAN+rVV10 single point of a molecule in the DFT code, with a search for lower electronic states (5 atoms): 22 s on 8 vCPUs (AMD EPYC).", "search for the step's paths with the learned potential PET-MAD and D3(BJ), 2 runs (69 atoms): 505 to 859 s each on 16 vCPUs (AMD EPYC).", "r²SCAN+rVV10 search for saddles and their ends in the DFT code, with the learned potential PET-MAD choosing the steps, 2 runs (69 atoms): 1,002 to 1,296 s each on 32 vCPUs (Intel Xeon).", "rev-vdW-DF2 single point of a molecule in the DFT code, with a search for lower electronic states (5 atoms): 28 s on 8 vCPUs (AMD EPYC).", "optB88-vdW single point of a molecule in the DFT code, with a search for lower electronic states (5 atoms): 25 s on 8 vCPUs (AMD EPYC).", "RPBE single point of a molecule in the DFT code, with a search for lower electronic states (5 atoms): 16 s on 8 vCPUs (AMD EPYC).", "rev-vdW-DF2 single point, with a search for lower electronic states, 3 runs (64 to 69 atoms): 237 to 435 s each on 16 vCPUs (AMD EPYC).", "optB88-vdW single point, with a search for lower electronic states, 3 runs (64 to 69 atoms): 236 to 1,186 s each on 16 vCPUs (AMD EPYC, Intel Xeon).", "RPBE single point, with a search for lower electronic states, 3 runs (64 to 69 atoms): 229 to 1,135 s each on 16 vCPUs (AMD EPYC, Intel Xeon).", "search for the lowest product with the learned potential PET-MAD and D3(BJ) (69 atoms): 111 s on 16 vCPUs (AMD EPYC).", "r²SCAN+rVV10 force constants by finite differences in the DFT code, 2 runs (69 atoms): 939 to 1,607 s each on 16 vCPUs (AMD EPYC, Intel Xeon).", "r²SCAN+rVV10 force constants by finite differences in the DFT code (5 atoms): 164 s on 8 vCPUs (Intel Xeon)."]}